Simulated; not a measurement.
{"material": "YOsB4", "space_group": "Pbam (55)", "method": "Plane-wave PAW DFT in our DFT code, on a perfect, fully ordered crystal, which may really be disordered, or stable only at another pressure or temperature. The main method, r²SCAN, relaxed it at 0 K within its space group, and searched its primitive cell for a lower electronic or magnetic state. Its Fermi surface is in r²SCAN, PBEsol, LAK (the meta-GGA of Lebeda, Aschebrock and Kümmel), HSE06 and r²SCAN with spin–orbit coupling, all from that structure and any moments, with no further search. Spin–orbit coupling is left out unless it's named. The interpolated bands were cut into sheets at a row of energies, for a thermal mean at 295 K, and Chambers's formula was summed over the electrons' semiclassical orbits on them, without magnetic breakdown. Except in any section on phonons, the scattering isn't calculated. Every state is assumed to have either the same mean free path λ or the same relaxation time, whose size then cancels from the weak-field Hall coefficient.", "definitions": "The Hall tensor R is that of E = (R B) × J, and is negative for electrons. Its mean is a third of its trace. The Hall density is 1/|eR|, from that mean, and counts the carriers only for a single round pocket. ρλ is the resistivity times an equal path, and its mean is that of the mean conductivity. The Hall mobility is the size of the mean R over the mean resistivity, so in an anisotropic metal it mixes directions. It's left out where the anisotropy is extreme, or puts it above the mobility for every choice of axes. The ballistic conductance is per area of the named plane. x lies along a, y in the plane of a and b, and z at right angles to both.", "tests": "Our tests, as shares of a Hall tensor's largest component (or of 0.5e-10 m³/C, if that is more), for assumed scattering: in the main method, finer meshes and sheets moved about 4,000 metals' tensors at 0 K by a median 0.3%, about one in 100 by over 10%, and the worst by 56%. Our own sum over the triangles stands in for the orbits where the usual sheets failed, where ρλ differs over tenfold between directions, or where the tensors at 0 and 295 K lie very far apart. In PBEsol, VASP with BoltzTraP2 repeated 131 cells of up to 8 atoms within a median 2.5% for equal paths and 5% for equal times, though a tenth were over about 20% off, and the worst 73%. The finer settings moved the mean transverse magnetoresistance at 100 T nm by a median 0.3% of itself and up to 20%, where it's over 0.001%. HSE06's k-mesh is twice as coarse as the others', and neither it nor the phonons' meshes were tested.", "lab_check": "Our Hall coefficients missed their lab check, which was fixed beforehand for equal paths. In 15 nonmagnetic compounds at room temperature, two of them silicides and none an aluminide, the main method's differed from the measured ones by a median 59%, with one sign wrong, and 5 of 14 elements' signs were wrong too. For equal times the compounds' differed by 57%, with no sign wrong. With the phonons' own scattering they differed by 39%, with no sign wrong, in the 14 that gave a value. Most of the measurements are of films or were read off figures, and three doubtful ones were left out. Other studies of three of our worst misses, which we looked for only afterwards, differ from those used by up to tenfold and lie nearer to ours, so these figures may overstate our errors up to twofold.", "series": ["Crystals in Pbam with 4+4+4+4 B, 4 Y and 4 X in the primitive cell: Hall coefficients"], "with_the_phonons'_scattering": "Its phonons weren't calculated, so its stability is unchecked too.", "Hall_coefficient_at_295_K_for_assumed_scattering_1e-10_m3_C": {"r²SCAN": {"equal_mean_free_paths": {"field along a": -8.08, "field along b": -8.76, "field along c": -9.07, "mean": -8.64}, "equal_relaxation_times": {"field along a": -5.5, "field along b": -5.69, "field along c": -13.6, "mean": -8.27}}, "PBEsol": {"equal_mean_free_paths": {"field along a": -7.58, "field along b": -8.63, "field along c": -8.52, "mean": -8.24}, "equal_relaxation_times": {"field along a": -5.2, "field along b": -5.76, "field along c": -14.4, "mean": -8.45}}, "LAK": {"equal_mean_free_paths": {"field along a": -8.46, "field along b": -9.57, "field along c": -8.72, "mean": -8.92}, "equal_relaxation_times": {"field along a": -4.7, "field along b": -6.07, "field along c": -11.7, "mean": -7.5}}, "HSE06": {"equal_mean_free_paths": {"field along a": -8.3, "field along b": -10.1, "field along c": -10.5, "mean": -9.65}, "equal_relaxation_times": {"field along a": -3.4, "field along b": -5.97, "field along c": -11.7, "mean": -7.01}}, "r²SCAN with spin–orbit coupling": {"equal_mean_free_paths": {"field along a": -8.08, "field along b": -8.7, "field along c": -9.58, "mean": -8.79}, "equal_relaxation_times": {"field along a": -4.97, "field along b": -4.48, "field along c": -13.4, "mean": -7.6}}}, "its_mean_for_equal_paths": {"sign": "All 5 methods with a value have it negative, though they share that assumption.", "range_across_methods_1e-10_m3_C": 1.41, "as_percent_of_their_mean_size": 16.0}, "from_that_mean": {"r²SCAN": {"sign": "as of electrons", "Hall_density_1e22_per_cm3": 0.723, "Hall_density_per_atom": 0.0737, "Hall_mobility_for_each_nm_of_path_cm2_V_s": 2.9}, "PBEsol": {"sign": "as of electrons", "Hall_density_1e22_per_cm3": 0.757, "Hall_density_per_atom": 0.0773, "Hall_mobility_for_each_nm_of_path_cm2_V_s": 3.01}, "LAK": {"sign": "as of electrons", "Hall_density_1e22_per_cm3": 0.7, "Hall_density_per_atom": 0.0714, "Hall_mobility_for_each_nm_of_path_cm2_V_s": 2.93}, "HSE06": {"sign": "as of electrons", "Hall_density_1e22_per_cm3": 0.647, "Hall_density_per_atom": 0.066, "Hall_mobility_for_each_nm_of_path_cm2_V_s": 2.84}, "r²SCAN with spin–orbit coupling": {"sign": "as of electrons", "Hall_density_1e22_per_cm3": 0.71, "Hall_density_per_atom": 0.0725, "Hall_mobility_for_each_nm_of_path_cm2_V_s": 2.77}}, "by_band_in_r²SCAN_for_equal_paths": {"about": "The bands near the Fermi level, upwards in energy, but for those with next to no part. Two that a screw axis sticks together on a face of the zone count as one.", "bands": [{"percent_of_the_conductivity": 39.9, "part_of_the_mean_Hall_coefficient_1e-10_m3_C": 4.27}, {"percent_of_the_conductivity": 60.1, "part_of_the_mean_Hall_coefficient_1e-10_m3_C": -12.9}]}, "magnetoresistance": {"about": "The rise of the resistivity in a field, in % and to no finer than 0.001, for equal paths. It depends only on the field times the path. A mean is over fields and currents along x, y and z. These values have no lab check.", "transverse_mean": {"r²SCAN": {"100 T nm": 1.9, "1000 T nm": 49.0}, "PBEsol": {"100 T nm": 1.9, "1000 T nm": 51.0}, "LAK": {"100 T nm": 1.8, "1000 T nm": 50.0}, "HSE06": {"100 T nm": 1.7, "1000 T nm": 51.0}, "r²SCAN with spin–orbit coupling": {"100 T nm": 2.4, "1000 T nm": 60.0}}, "longitudinal_mean": {"r²SCAN": {"100 T nm": 0.63, "1000 T nm": 12.0}, "PBEsol": {"100 T nm": 0.74, "1000 T nm": 13.0}, "LAK": {"100 T nm": 0.64, "1000 T nm": 12.0}, "HSE06": {"100 T nm": 0.61, "1000 T nm": 11.0}, "r²SCAN with spin–orbit coupling": {"100 T nm": 0.49, "1000 T nm": 8.5}}, "in_r²SCAN_at_100_T_nm": {"field along x": {"current along x": 0.51, "current along y": 1.5, "current along z": 1.2}, "field along y": {"current along x": 1.3, "current along y": 0.7, "current along z": 1.9}, "field along z": {"current along x": 1.7, "current along y": 3.5, "current along z": 0.68}}}, "Fermi_surface": {"r²SCAN": {"rho_lambda_1e-16_ohm_m2": {"along a": 26.2, "along b": 28.7, "along c": 36.1, "mean": 29.8}, "mean_speed_1e5_m_s": 5.25, "ballistic_conductance_1e15_S_m2": {"(001)": 0.215, "(100)": 0.272, "(010)": 0.258, "(110)": 0.27, "(101)": 0.242, "(011)": 0.225, "(111)": 0.242}}, "PBEsol": {"rho_lambda_1e-16_ohm_m2": {"along a": 24.7, "along b": 25.7, "along c": 33.2, "mean": 27.4}, "mean_speed_1e5_m_s": 4.98, "ballistic_conductance_1e15_S_m2": {"(001)": 0.233, "(100)": 0.292, "(010)": 0.286, "(110)": 0.289, "(101)": 0.261, "(011)": 0.244, "(111)": 0.262}}, "LAK": {"rho_lambda_1e-16_ohm_m2": {"along a": 26.4, "along b": 29.8, "along c": 36.7, "mean": 30.4}, "mean_speed_1e5_m_s": 5.28, "ballistic_conductance_1e15_S_m2": {"(001)": 0.213, "(100)": 0.268, "(010)": 0.247, "(110)": 0.266, "(101)": 0.237, "(011)": 0.221, "(111)": 0.237}}, "HSE06": {"rho_lambda_1e-16_ohm_m2": {"along a": 29.0, "along b": 35.1, "along c": 39.7, "mean": 34.0}, "mean_speed_1e5_m_s": 5.79, "ballistic_conductance_1e15_S_m2": {"(001)": 0.196, "(100)": 0.242, "(010)": 0.212, "(110)": 0.24, "(101)": 0.215, "(011)": 0.202, "(111)": 0.214}}, "r²SCAN with spin–orbit coupling": {"rho_lambda_1e-16_ohm_m2": {"along a": 27.2, "along b": 31.7, "along c": 37.9, "mean": 31.7}, "mean_speed_1e5_m_s": 4.8, "ballistic_conductance_1e15_S_m2": {"(001)": 0.204, "(100)": 0.258, "(010)": 0.237, "(110)": 0.255, "(101)": 0.23, "(011)": 0.212, "(111)": 0.229}}}, "at_0_K": {"Hall_coefficient_1e-10_m3_C": {"r²SCAN": {"equal_mean_free_paths": {"field along a": -8.76, "field along b": -9.3, "field along c": -10.1, "mean": -9.39}, "equal_relaxation_times": {"field along a": -5.62, "field along b": -5.81, "field along c": -13.8, "mean": -8.4}}}, "largest_change_of_a_component_with_finer_meshes_and_sheets_in_r²SCAN": {"equal_mean_free_paths": {"1e-10_m3_C": 0.014, "percent_of_the_largest_component": 0.1}, "equal_relaxation_times": {"1e-10_m3_C": 0.023, "percent_of_the_largest_component": 0.2}}}, "copper_calculated_likewise": {"Hall_coefficient_at_295_K_1e-10_m3_C": {"with_the_phonons'_scattering": {"r²SCAN": -0.399, "PBEsol": -0.389, "RPBE": -0.477}, "equal_mean_free_paths": {"r²SCAN": -0.357, "PBEsol": -0.358, "LAK": -0.35, "HSE06": -0.375}, "equal_relaxation_times": {"r²SCAN": -0.452, "PBEsol": -0.453, "LAK": -0.444, "HSE06": -0.472}}, "transverse_magnetoresistance_at_100_T_nm_percent": {"r²SCAN": 0.027, "PBEsol": 0.027, "LAK": 0.027, "HSE06": 0.028}}, "structure_in_r²SCAN": {"conventional_cell": {"lengths_A": [5.9572, 11.5278, 3.5652], "angles_deg": [90.0, 90.0, 90.0]}, "primitive_vectors_A": [[5.9572, 0.0, 0.0], [0.0, 11.5278, 0.0], [0.0, 0.0, 3.5652]], "fractional_sites": [["Y", 0.128, 0.1501, 0.0], ["Y", 0.872, 0.8499, 0.0], ["Y", 0.372, 0.6501, 0.0], ["Y", 0.628, 0.3499, 0.0], ["Os", 0.1406, 0.4067, 0.0], ["Os", 0.8594, 0.5933, 0.0], ["Os", 0.3594, 0.9067, 0.0], ["Os", 0.6406, 0.0933, 0.0], ["B", 0.025, 0.691, 0.5], ["B", 0.975, 0.309, 0.5], ["B", 0.475, 0.191, 0.5], ["B", 0.525, 0.809, 0.5], ["B", 0.1121, 0.5466, 0.5], ["B", 0.8879, 0.4534, 0.5], ["B", 0.3879, 0.0466, 0.5], ["B", 0.6121, 0.9534, 0.5], ["B", 0.1369, 0.9699, 0.5], ["B", 0.8631, 0.0301, 0.5], ["B", 0.3631, 0.4699, 0.5], ["B", 0.6369, 0.5301, 0.5], ["B", 0.2116, 0.8146, 0.5], ["B", 0.7884, 0.1854, 0.5], ["B", 0.2884, 0.3146, 0.5], ["B", 0.7116, 0.6854, 0.5]]}, "run_times": ["r²SCAN relaxation of the crystal, with a search for lower electronic states, in our DFT code (24 atoms): 258 s on 32 vCPUs (AMD EPYC).", "r²SCAN Fermi sheets at 295 K, with their orbits in a magnetic field, in our DFT code (24 atoms): 368 s on 16 vCPUs (Intel Xeon).", "r²SCAN Fermi sheets at 0 K, with their orbits in a magnetic field, in our DFT code, 2 runs (24 atoms): 69 to 208 s each on 16 vCPUs (Intel Xeon).", "PBEsol Fermi sheets at 295 K, with their orbits in a magnetic field, in our DFT code (24 atoms): 449 s on 16 vCPUs (Intel Xeon).", "LAK Fermi sheets at 295 K, with their orbits in a magnetic field, in our DFT code (24 atoms): 211 s on 16 vCPUs (AMD EPYC).", "HSE06 Fermi sheets at 295 K, with their orbits in a magnetic field, in our DFT code (24 atoms): 244 s on 16 vCPUs (Intel Xeon).", "r²SCAN with spin–orbit coupling Fermi sheets at 295 K, with their orbits in a magnetic field, in our DFT code (24 atoms): 439 s on 16 vCPUs (AMD EPYC)."]}